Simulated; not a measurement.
{"formula": "Y3RuZn8", "space_group": "R3m", "property": "electric field gradients and quadrupole couplings", "method": {"name": "r²SCAN", "program": "dft", "known_error": "In our tests on 74 crystals, 83 quadrupole couplings of various elements lay typically 10% from the measured ones, and within 25% four times in five, though small ones can be far off."}, "notes": ["The gradients are for atoms at rest. Vzz is the tensor's principal value of largest size. A coupling is the size of eQVzz/h, for the isotope's tabulated quadrupole moment Q (Stone, IAEA, INDC(NDS)-0833, 2021). A site's number counts its element's sites in the structure's order."], "caution": "Some of these results are doubtful; see the notes after them.", "values": {"sites": {"Y1": {"Vzz_1e21_V_per_m2": 1.88, "asymmetry": 0.0}, "Y2": {"Vzz_1e21_V_per_m2": -3.19, "asymmetry": 0.0}, "Y3": {"Vzz_1e21_V_per_m2": -3.53, "asymmetry": 0.0}, "Ru": {"Vzz_1e21_V_per_m2": null}, "Zn1": {"Vzz_1e21_V_per_m2": 1.66, "asymmetry": 0.0, "Vzz_axis": "along c", "isotope": "67Zn", "quadrupole_coupling_size_MHz": 4.91, "highest_NQR_line_MHz": 1.47}, "Zn2": {"Vzz_1e21_V_per_m2": 3.3, "asymmetry": 0.0, "Vzz_axis": "along c", "isotope": "67Zn", "quadrupole_coupling_size_MHz": 9.74, "highest_NQR_line_MHz": 2.92}, "Zn3": {"Vzz_1e21_V_per_m2": 2.26, "asymmetry": 0.18, "Vzz_axis": "at 38° to its shortest bond (to Zn)", "isotope": "67Zn", "quadrupole_coupling_size_MHz": 6.68, "highest_NQR_line_MHz": 1.99}, "Zn4": {"Vzz_1e21_V_per_m2": -3.66, "asymmetry": 0.26, "Vzz_axis": "at right angles to c", "isotope": "67Zn", "quadrupole_coupling_size_MHz": 10.8, "highest_NQR_line_MHz": 3.19}}}, "structure": {"cell": {"a": 5.22, "c": 26.328}, "sites": [["Y", "3a", 0, 0, 0], ["Y", "3a", 0, 0, 0.1258], ["Y", "3a", 0, 0, 0.5169], ["Ru", "3a", 0, 0, 0.6245], ["Zn", "3a", 0, 0, 0.3165], ["Zn", "3a", 0, 0, 0.8184], ["Zn", "9b", 0.1676, 0.8324, 0.9044], ["Zn", "9b", 0.17, 0.83, 0.3965]], "relaxed_in": "r²SCAN", "starting_structure": "a calculated one from the Alexandria database"}, "ground_state": {"method": "r²SCAN", "program": "dft", "energy_above_hull_meV_per_atom": 82, "magnetic_order": "none"}, "notes_on_the_results": {"notes": ["In 10²¹ V/m², Vzz comes out as −0.1 (asymmetry 0.00) at Ru. That isn't given as a value, since it changes much with the k-points.", "At Y1, Y2 and Y3, a coarser mesh of k-points may change the gradient by up to a quarter, or by 0.04 × 10²¹ V/m² where it is small."]}, "run_times": {"this_property": ["r²SCAN single point with electric field gradients (12 atoms, 864 k-points): 19 s on 16 vCPUs (Intel Xeon).", "r²SCAN single point with electric field gradients (12 atoms, 500 k-points): 63 s on 4 vCPUs (Intel Xeon).", "Together these used 9.3 vCPU-minutes."]}}